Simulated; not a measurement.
{"formula": "SrCuBi", "space_group": "P6_3/mmc", "property": "electron–phonon coupling and superconductivity", "method": {"name": "An attempt at harmonic phonons and their coupling to the electrons by linear response in PBEsol, with spin–orbit coupling, and then at the isotropic Eliashberg equations, with an assumed μ* of 0.13, the conventional value (arXiv:cond-mat/9604124), which we take at the phonons' root mean square energy", "program": "dft"}, "notes": ["The second relaxation and the linear response have no dispersion forces.", "The second relaxation has no spin–orbit coupling.", "It's in PBEsol since we don't run r²SCAN's linear response with spin–orbit coupling."], "caution": "Some of these results are doubtful; see the notes after them.", "values": {"electron_phonon_coupling_lambda": null, "superconducting_temperature_K": null}, "structure": {"cell": {"a": 4.61, "c": 8.85}, "sites": [["Sr", "2a", 0, 0, 0], ["Cu", "2c", "1/3", "2/3", 0.25], ["Bi", "2d", "1/3", "2/3", 0.75]], "relaxed_in": "r²SCAN+rVV10", "starting_structure": "a calculated one from the Materials Project"}, "ground_state": {"method": "r²SCAN+rVV10", "program": "dft", "energy_above_hull_meV_per_atom": 40, "magnetic_order": "none"}, "notes_on_the_results": {"notes": ["No value is given. It is a semimetal or a poor metal, with a plasma energy of 1.0 eV in PBEsol, whose few carriers depend too much on the functional and the mesh.", "The run for the linear response has 4.8 times as many states at the Fermi level as the ground state's, so its coupling could be that of another state. Relaxed again, its volume is 1.6% smaller. The run's numbers follow all the same. They may be far off.", "The DFT code relaxed the crystal again in PBEsol, where its volume is 1.6% smaller. Linear response gave its harmonic phonons and their coupling to the electrons, with spin–orbit coupling, on a mesh that stands for a supercell 14 Å wide. The electrons' smearing of 0.4 eV, with which the phonons were calculated, can hide a weak charge-density wave. For the sums over the Fermi surface, the phonons and their coupling were interpolated onto a much denser mesh.", "Coupling: λ = 0.08, with 0.10 states per eV per atom at PBEsol's Fermi level. The phonons that couple have a logarithmic mean of 8.6 meV and a root mean square of 10.9 meV, so λ⟨ω²⟩ = 10 meV². That product goes inversely as the mass of the atoms that move, so it weighs light atoms most, and compares the strength of scattering only between crystals of like masses. The highest phonon is 20.9 meV.", "Phonons under 8.3 meV give half of λ. By wavevector, the 5% of the zone that couples most strongly gives half. The three lowest of the 18 branches give 28%. By the atoms that move, Sr gives 0.02, Cu gives 0.04 and Bi gives 0.03.", "Transition: the isotropic Eliashberg equations give none down to 0.1 K with an assumed repulsion of μ* = 0.13, or even 0.10.", "The coupling makes the electrons 1 + λ = 1.08 times as heavy, and with that their heat capacity over the temperature is γ = 0.73 mJ/(mol K²) per formula unit. The bands alone give a plasma energy of E = 1.0 eV and a Fermi speed of v = 0.33 × 10⁶ m/s, in the mean over directions. With no isotropic transition, no gap, penetration depth or coherence length is given.", "With an eighth of the points on the mesh for the Fermi surface, λ comes out 6% lower. That is usually mostly the coarser mesh's own error, and no error bar. The density of states on the mesh for the Fermi surface is 13% below the converged one, so λ is probably about as much too low. The figure that is given for the states at the Fermi level is the converged one, and not the mesh's. The phonons' own mesh wasn't refined. At q = (0.5, 0, 0) and q = (0.5, 0, 0.5) in the reciprocal axes of the cell that is given, where a distortion would double the primitive cell, the phonons are merely interpolated, so an instability there could be missed.", "The remaining notes are on the crystal's structure and ground state.", "The ground state's bands, in r²SCAN+rVV10, touch or overlap only slightly, and that functional can close a real gap.", "Spin–orbit coupling takes the ground state's density of states at the Fermi level from 0.01 to 0.10 per eV per atom."], "on_the_method": {"known_error": "In our tests on 11 heavy superconductors it gave 0.4 to 3.4 times the measured transition temperatures, and typically 0.8 times. Those runs had passed the checks that this one failed."}}, "run_times": {"this_property": ["PBEsol single point, 2 runs (6 atoms): 6 s (75 k-points) and 9 s (726 k-points) on 4 vCPUs (AMD EPYC).", "PBEsol relaxation (6 atoms, 320 k-points, 5 steps): 9 s on 4 vCPUs (AMD EPYC).", "PBEsol+SOC DFPT electron–phonon coupling with its ground state, Boltzmann resistivity and Eliashberg equations (6 atoms, 144 k-points, 18-point q-mesh, 3,888-point fine k- and q-mesh): 14 min on 60 vCPUs (AMD EPYC).", "Together these used 14 vCPU-hours."]}}